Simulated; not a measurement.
{"formula": "PbBiO2Cl", "space_group": "Cmcm", "property": "relaxed structure and ground state", "method": {"name": "LDA", "program": "dft", "in_general": "The crystal is relaxed with density functional theory in a plane-wave PAW code, using LDA, the local density approximation, with spin. DFT starts from a learned potential's guess (PET-MAD or PET-OMat) where that lies near the starting structure, and from the starting structure too where the guess goes far. A few collinear magnetic orders are tried wherever a moment survives, and the relaxation keeps the starting symmetry unless such an order lowers it. All this is at 0 K, for perfectly ordered crystals, without zero-point energy, spin–orbit coupling, a Hubbard U or long-range dispersion forces.", "caveats": ["Spin–orbit coupling, which is left out, may narrow this gap. In our tests on 266 insulators with bismuth, pooled over methods from PBE and r²SCAN to hybrids and G₀W₀, it took 0.45 eV off the gap in the median, and up to 1.7.", "Its PAW files were made for PBE, and in tests two programs' LDA formation energies typically differed by 0.01 eV per atom, and by 0.02 in oxides."]}, "structure": {"cell": {"a": 5.548, "b": 12.04, "c": 5.508}, "sites": [["Pb", "4c", 0, 0.109, 0.25], ["Bi", "4c", 0, 0.4073, 0.25], ["O", "8e", 0.2612, 0, 0], ["Cl", "4c", 0, 0.7545, 0.25]], "relaxed_in": "LDA", "starting_structure": "a measured one from the Crystallography Open Database", "before_relaxation": {"space_group": "Cmcm", "cell": {"a": 5.627, "b": 12.425, "c": 5.575}, "sites": [["Pb", "4c", 0, 0.115, 0.25], ["Bi", "4c", 0, 0.41, 0.25], ["O", "8e", 0.25, 0, 0], ["Cl", "4c", 0, 0.75, 0.25]]}}, "values": {"volume_Å3_per_atom": 18.4, "density_g_per_cm3": 8.73, "formation_energy_eV_per_atom": -1.503, "band_gap_eV": 1.92, "least_direct_gap_eV": 1.98, "magnetic_order": "none"}, "measured": ["Measured at an unlisted temperature: a = 5.627 Å, b = 12.425 Å and c = 5.575 Å (Arkiv for Mineralogi och Geologi 2, 565, 1960; COD 9012425). The relaxed volume is 5.6% smaller. In the measured cell, the relaxed fractional coordinates put every atom within 0.08 Å of its measured place."], "notes_on_the_results": {"notes": ["Relaxed PbBiO₂Cl: space group Cmcm, 10 atoms in the primitive cell, 18.40 Å³ per atom, 8.73 g/cm³", "Neighbours: Pb has 4 O at 2.39 Å and 4 Cl (2 at 3.21 and 2 at 3.28 Å). Bi has 4 O at 2.21 Å and 4 Cl (2 at 3.33 and 2 at 3.37 Å). O has 2 Bi at 2.21 Å and 2 Pb at 2.39 Å. Cl has 4 Pb (2 at 3.21 and 2 at 3.28 Å) and 4 Bi (2 at 3.33 and 2 at 3.37 Å). The shortest Bi–Bi distance is 3.54 Å, Pb–Bi 3.59 Å and Pb–Pb 3.80 Å.", "Formation energy: −1.503 eV per atom, from fcc Pb (space group Fm-3m), rhombohedral Bi (space group R-3m), O₂ molecules and Cl₂ molecules.", "Magnetism: no moments survive from a start with parallel spins.", "Band gap (LDA): 1.92 eV, indirect, from a point near k = (0.56, 0.07, 0.44) to Γ. The least direct gap is 1.98 eV, at Γ. Spin–orbit coupling, which is left out, may narrow this gap. In our tests on 266 insulators with bismuth, pooled over methods from PBE and r²SCAN to hybrids and G₀W₀, it took 0.45 eV off the gap in the median, and up to 1.7. Here k is in the reciprocal axes of the conventional cell."]}, "run_times": {"this_calculation": ["LDA single point (10 atoms, 48 k-points, spin-polarised): 4 s on 4 vCPUs (AMD EPYC).", "LDA relaxation, 2 runs (10 atoms): 6 s (200 k-points, 2 steps) and 7 s (48 k-points, 7 steps) on 4 vCPUs (AMD EPYC).", "LDA single point with band energies, 3 runs (10 atoms, 48 k-points): from 5 s (bands at 29 k-points) to 7 s (bands at 15 k-points) on 4 vCPUs, summing to 18 s.", "Together these used 2.3 vCPU-minutes."]}}